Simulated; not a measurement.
{"formula": "CrAs", "space_group": "P6_3/mmc", "property": "the elastic constants, and the bulk, shear and Young's moduli", "method": {"name": "small strains, starting from the crystal as relaxed in r²SCAN", "program": "our DFT code", "run_in": "r²SCAN", "as_run": ["Our DFT code strained the relaxed crystal, in r²SCAN."], "in_general": "The cell is strained slightly along each independent direction, its atoms are relaxed, and the elastic constants are read from the stresses, in the ground state's own method and magnetic order. The moduli are Hill's means for a dense polycrystal at 0 K. They say how a perfect crystal gives at first, and nothing of when it yields or breaks. Our DFT code, VASP or ABINIT gives the forces and stresses, and our own scripts fit the constants to them. Outside our DFT code they also relax the atoms, and they correct VASP's stress for its cutoff."}, "notes": ["Our DFT code strained the relaxed crystal, in r²SCAN."], "values": {"bulk_modulus_in_GPa": 103, "shear_modulus_in_GPa": 68, "Young's_modulus_in_GPa": 166}, "structure": {"cell": {"a": 3.759, "c": 5.46}, "sites": [["Cr", "2a", 0, 0, 0], ["As", "2c", "1/3", "2/3", 0.25]], "relaxed_in": "r²SCAN", "starting_structure": "a measured one from the Crystallography Open Database"}, "notes_on_the_results": {"notes": ["Elastic constants in GPa (atoms relaxed under strains of about 2%, x along a and y in the plane of a and b, averaged over magnetic domains): C₁₁ = 183, C₁₂ = 69.6, C₁₃ = 69.8, C₃₃ = 148, C₄₄ = 98.8.", "A polycrystal, by Hill's mean: bulk modulus 103 GPa, shear modulus 67.6 GPa, Young's modulus 166 GPa, Poisson's ratio 0.23."]}, "run_times": {"this_calculation": ["Our DFT code, r²SCAN relaxation in a fixed cell for the elastic constants, 7 runs (8 atoms, 2,574 k-points, spin-polarised): from 3.7 min to 16 min (both of those: 3 steps) on 16 vCPUs, summing to 53 min."]}}